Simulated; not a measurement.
{"material": "amorphous Hf₈₂Zr₁₀Al₈ oxide", "family": "amorphous high-κ oxides", "design": {"base": "Hf", "second": "Zr", "second_percent": 10, "third": "Al", "third_percent": 8, "fourth": null, "fourth_percent": 0, "nitrogen": 0}, "nominal_atomic_percent": {"Al": 2.7, "Hf": 27.7, "O": 66.22, "Zr": 3.38}, "method": "One cell of this glass, which learned potentials quenched from the melt and DFT then relaxed. One cell's values scatter about the glass's. Springs kept the hot anions from pairing. So fast a quench leaves more disorder than a real glass has, and the composition may really crystallise or unmix. VASP then calculated the cells in r²SCAN+rVV10 at one k-point, without spin. A cell counts as relaxed if no force is over 0.15 eV/Å. A learned potential proposes how the ions follow a strain or a field, and directions in which it slides are pinned. That can leave one cell's modulus a fifth too high. The moduli are Voigt's averages, an upper bound. Neighbours are counted within 1.32 times the cation's usual distance to its three nearest anions, and their means are over the cations. The mean bond length averages each kind of bond's median. The formation energy is from the elements' crystals and molecules, whose runs had their own cutoff and k-meshes, with no correction. The electrons' responses are plain r²SCAN's. The spectrum is of independent electrons on a finer mesh, with the empty bands raised by HSE06's shift. Tauc's line is fitted where α is 30,000 to 200,000 per cm, and no gap is given where it ends well below the cells' lowest transitions. The index is at 633 nm, from ε∞ in a finite field, with that spectrum's dispersion.", "check_against_measurements": {"summary": "Against measurements on dense films and bulk glasses of oxides and oxynitrides, this method's mean error, and its root-mean-square error in a change, were: density 1% low and 5% (45 cases); Young's modulus 18% low and 21% (29 cases); index 1% high and 3% (34 cases); dielectric constant κ 3% low and 37% (76 cases); Tauc gap 13% low and 23% (31 cases, and 1 with no value). Over amorphous materials of all sorts, they were 1% high and 2% for 50 bond lengths, and 1% high and 13% for 53 coordination numbers. No formation energy or thermal conductivity was compared.", "properties": {"density": {"bar": "met", "least_change_taken_as_resolved": "12%"}, "Young's modulus": {"bar": "missed, with an error in a change of 21% (23% among films), against a bar of 11% and 64% for predicting no change", "least_change_taken_as_resolved": "26%"}, "refractive index": {"bar": "missed, with an error in a change of 4.1% among films, against a bar of 3.5% and 19% for predicting no change", "least_change_taken_as_resolved": "7%"}, "dielectric constant κ": {"bar": "missed, with an error in a change of 37% (45% among films), against a bar of 15% and 90% for predicting no change", "least_change_taken_as_resolved": "57%"}, "Tauc gap": {"bar": "missed, with an error in a change of 23%, against a bar of 9% and 39% for predicting no change", "least_change_taken_as_resolved": "26%"}, "mean bond length": {"bar": "missed, with an error in a change of 2.7% among films, against a bar of 2% and 22% for predicting no change", "least_change_taken_as_resolved": "4%"}, "mean coordination number": {"bar": "missed, with an error in a change of 13% (15% among films), against a bar of 10% and 69% for predicting no change", "least_change_taken_as_resolved": "17%"}}}, "atoms_in_the_cell": {"Al": 2, "Hf": 28, "O": 67, "Zr": 4}, "density_g_per_cm3": 8.413, "youngs_modulus_gpa": 113.283, "mean_coordination": 6.206, "mean_bond_length_angstrom": 2.098, "formation_energy_ev_per_atom": -3.656, "static_dielectric_constant": 19.808, "refractive_index": 2.054, "tauc_gap_ev": 5.422, "bulk_modulus_gpa": 123.472, "shear_modulus_gpa": 42.047, "electronic_dielectric_constant": 4.097, "hse06_gap_between_levels_at_gamma_ev": 5.225, "failures": [], "structure_from_the_learned_potential": {"cubic_cell_side_angstrom": 10.876, "positions_angstrom": {"Al": [[3.466, 4.978, 3.2], [5.118, 8.928, 9.555]], "Hf": [[9.859, 3.231, 3.134], [3.008, 2.409, 6.304], [1.576, 5.649, 5.089], [3.707, 5.576, 8.995], [3.899, 8.593, 3.921], [0.974, 0.5, 3.819], [4.493, 1.572, 3.381], [6.895, 0.174, 10.334], [7.413, 8.193, 4.673], [4.258, 3.196, 0.583], [4.067, 10.189, 1.095], [1.356, 4.868, 0.163], [5.266, 5.558, 6.156], [0.38, 0.283, 7.863], [0.27, 8.589, 5.388], [8.24, 8.716, 7.724], [7.766, 7.893, 0.231], [10.502, 6.275, 2.381], [7.192, 2.452, 4.94], [3.097, 8.525, 7.009], [8.657, 0.076, 2.224], [4.933, 6.816, 0.831], [7.645, 5.571, 8.755], [1.283, 8.835, 1.783], [0.338, 3.707, 8.009], [5.505, 10.833, 6.613], [5.368, 2.697, 8.356], [8.268, 1.485, 7.76]], "O": [[10.134, 2.035, 7.435], [9.493, 2.033, 1.238], [6.491, 6.487, 10.273], [8.264, 6.438, 4.019], [1.483, 3.988, 6.263], [4.558, 9.394, 7.955], [0.165, 3.361, 9.983], [9.283, 10.39, 7.931], [1.863, 5.626, 3.087], [8.827, 1.537, 3.713], [3.435, 5.346, 0.307], [6.752, 7.057, 1.905], [8.282, 4.17, 2.241], [7.078, 0.96, 1.294], [0.663, 2.159, 2.78], [0.413, 0.522, 9.793], [2.142, 3.038, 0.584], [7.103, 3.081, 7.251], [2.636, 1.481, 4.533], [6.268, 2.389, 3.212], [6.899, 9.132, 9.262], [3.393, 8.232, 1.902], [3.664, 6.606, 7.211], [3.927, 9.753, 5.613], [4.04, 7.468, 9.784], [4.71, 10.298, 3.109], [4.823, 10.626, 10.188], [5.125, 1.596, 5.347], [5.676, 5.171, 8.237], [8.176, 4.203, 10.006], [10.595, 5.05, 4.15], [10.742, 10.471, 2.204], [9.174, 8.34, 5.857], [8.346, 9.838, 0.452], [0.999, 6.951, 0.961], [6.765, 9.151, 6.412], [0.117, 7.962, 3.472], [10.783, 4.477, 1.516], [2.314, 7.732, 5.177], [0.138, 6.641, 6.136], [3.804, 3.383, 2.699], [4.695, 6.043, 2.691], [5.447, 7.475, 4.783], [6.295, 4.528, 4.791], [4.108, 1.295, 1.379], [2.057, 9.727, 3.502], [4.136, 1.293, 7.583], [3.899, 3.578, 9.462], [5.595, 8.747, 0.533], [3.579, 5.202, 4.944], [5.875, 2.328, 10.358], [8.692, 7.304, 9.118], [2.129, 10.218, 0.668], [5.941, 4.326, 1.133], [9.249, 7.101, 1.17], [1.648, 1.85, 7.647], [7.428, 6.374, 6.695], [1.267, 9.268, 7.341], [4.304, 3.814, 6.865], [1.674, 5.216, 9.001], [7.447, 0.752, 6.001], [6.401, 0.699, 8.317], [8.845, 3.663, 5.044], [7.841, 9.577, 3.403], [8.285, 1.527, 9.779], [0.155, 10.673, 5.479], [9.562, 4.823, 7.649]], "Zr": [[9.186, 5.551, 5.741], [0.479, 1.797, 0.427], [7.643, 2.995, 0.545], [6.718, 5.286, 2.892]]}}, "structure_relaxed_by_dft": {"cubic_cell_side_angstrom": 10.86, "positions_angstrom": {"Al": [[3.468, 4.991, 3.18], [5.097, 8.92, 9.539]], "Hf": [[9.85, 3.202, 3.126], [3.014, 2.418, 6.272], [1.572, 5.627, 5.055], [3.699, 5.552, 8.966], [3.883, 8.533, 3.894], [0.978, 0.481, 3.836], [4.505, 1.588, 3.363], [6.845, 0.197, 10.326], [7.413, 8.178, 4.699], [4.261, 3.202, 0.572], [4.004, 10.2, 1.095], [1.348, 4.84, 0.163], [5.27, 5.553, 6.144], [0.39, 0.276, 7.812], [0.309, 8.588, 5.357], [8.24, 8.702, 7.718], [7.754, 7.902, 0.201], [10.434, 6.225, 2.36], [7.19, 2.451, 4.939], [3.117, 8.5, 6.991], [8.612, 0.065, 2.236], [4.938, 6.792, 0.799], [7.645, 5.557, 8.724], [1.219, 8.797, 1.823], [0.357, 3.685, 8.0], [5.501, 10.813, 6.601], [5.376, 2.703, 8.334], [8.268, 1.459, 7.763]], "O": [[10.122, 2.039, 7.422], [9.492, 2.002, 1.245], [6.462, 6.498, 10.207], [8.259, 6.43, 4.005], [1.488, 3.984, 6.249], [4.546, 9.408, 7.947], [0.191, 3.323, 9.968], [9.272, 10.38, 7.923], [1.857, 5.6, 3.052], [8.77, 1.535, 3.706], [3.439, 5.331, 0.284], [6.762, 7.009, 1.847], [8.307, 4.211, 2.236], [7.047, 0.98, 1.306], [0.664, 2.13, 2.787], [0.433, 0.489, 9.747], [2.157, 3.017, 0.595], [7.122, 3.083, 7.243], [2.654, 1.461, 4.51], [6.269, 2.454, 3.192], [6.883, 9.136, 9.248], [3.302, 8.264, 1.874], [3.686, 6.588, 7.194], [3.971, 9.689, 5.584], [4.021, 7.461, 9.758], [4.633, 10.284, 3.091], [4.767, 10.613, 10.168], [5.136, 1.597, 5.322], [5.678, 5.128, 8.22], [8.18, 4.228, 10.019], [10.577, 5.016, 4.135], [10.657, 10.399, 2.315], [9.183, 8.364, 5.845], [8.3, 9.844, 0.459], [0.978, 6.908, 0.956], [6.755, 9.128, 6.428], [0.126, 7.878, 3.458], [10.767, 4.432, 1.506], [2.344, 7.672, 5.174], [0.141, 6.641, 6.092], [3.825, 3.402, 2.687], [4.66, 6.112, 2.692], [5.46, 7.434, 4.783], [6.32, 4.527, 4.802], [4.16, 1.314, 1.366], [1.973, 9.617, 3.623], [4.136, 1.303, 7.544], [3.89, 3.562, 9.433], [5.557, 8.739, 0.539], [3.582, 5.178, 4.922], [5.877, 2.336, 10.337], [8.683, 7.294, 9.116], [2.016, 10.402, 0.883], [5.927, 4.358, 1.123], [9.267, 7.199, 1.167], [1.656, 1.848, 7.616], [7.433, 6.389, 6.691], [1.282, 9.251, 7.279], [4.298, 3.817, 6.85], [1.679, 5.191, 8.972], [7.436, 0.741, 6.003], [6.381, 0.716, 8.31], [8.86, 3.63, 5.047], [7.748, 9.573, 3.412], [8.269, 1.53, 9.781], [0.132, 10.69, 5.495], [9.558, 4.816, 7.636]], "Zr": [[9.185, 5.522, 5.725], [0.526, 1.731, 0.431], [7.657, 2.989, 0.552], [6.706, 5.273, 2.885]]}}, "run_times": ["melt and quench on the learned potential PET-MAD-S 1.6 (with VASP's single points, to correct its pressure), 6 runs (98 to 103 atoms): 4,239 to 10,500 s each on 4 vCPUs (AMD EPYC, Intel Xeon).", "r²SCAN+rVV10 relaxation in VASP, 6 runs (98 to 103 atoms): 334 to 663 s each on 16 vCPUs (AMD EPYC, Intel Xeon).", "r²SCAN response to a field in VASP, 4 runs (98 to 103 atoms): 1,528 to 2,135 s each on 16 vCPUs (AMD EPYC).", "r²SCAN+rVV10 force constants in VASP, 4 runs (98 to 103 atoms): 446 to 1,071 s each on 16 vCPUs (AMD EPYC, Intel Xeon).", "r²SCAN+rVV10 elastic constants in VASP, 5 runs (98 to 103 atoms): 1,049 to 1,889 s each on 16 vCPUs (AMD EPYC, Intel Xeon).", "HSE06 levels in VASP, 4 runs (98 to 103 atoms): 246 to 630 s each on 16 vCPUs (AMD EPYC).", "r²SCAN optical spectrum in VASP, 4 runs (98 to 103 atoms): 458 to 857 s each on 16 vCPUs (AMD EPYC, Intel Xeon).", "r²SCAN+rVV10 elastic constants in VASP, with no result: 928 s on 16 vCPUs (AMD EPYC)."]}